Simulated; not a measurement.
{"film": "amorphous InGaZnO₄ (cooled at 270 K/ps)", "defect": "an added O₂ molecule", "series": "O₂ molecules in amorphous InGaZnO₄ (cooled at 270 K/ps), from site to site", "method": "Plane-wave PAW DFT in our DFT code, at the one k-point (¼, ¼, ¼) and at the film's own fixed lattice. r²SCAN found the structures, with the middle of a smooth cutoff at 330 eV in the searches and then at 540 eV. HSE06, DD-PBE0 and HISS are single points at those structures, at 510 eV. DD-PBE0 has 1/ε∞ = 0.279 of exact exchange, by the film's calculated ε∞, and HISS is a double range-separated hybrid. An even number of electrons was relaxed without spin, and then tested for a lower magnetic state in r²SCAN, but not in the hybrids. \"HSE06, relaxed\" is no single point, but has each structure converged again in HSE06. At each charge DFT relaxed starting structures about the site. Where a first round of those gave a form of the wanted sort, with an even number of electrons, a learned potential proposed more. The lowest form of that sort was taken, which needn't be the lowest in the cell. Where hops were searched, it then settled, step by step, into any lower minimum that it reaches with its charge kept, either over less than 0.2 eV or, if that minimum is no hop away, by a way no higher than its lowest hop. The film wasn't annealed about it. The two added O stay bonded: as a molecule at 0, a superoxide at −1 and a peroxide at −2. Unlike other even forms, the molecule was relaxed with spin, as a triplet, and has to keep at least 1.4 of its spin of 2 on its own atoms. Two separate added O may lie lower, and so may the charge −4, as two oxide ions. The first starts lay within about 3.5 Å of the chosen O, and were followed wherever they relaxed to. No dispersion correction was added, which would lower a molecule's energy in the film. Its turning and rattling are treated as harmonic vibrations, which is crude in a wide void. A formation energy has the Fermi level at the same method's conduction edge, counts O from ½O₂ at rest, and has Kumagai and Oba's correction for a charge's images. A level (q/q′) is the Fermi level at which those charges' lowest forms tie. Unless they say otherwise, levels are counted from the same method's conduction edge in the perfect cell, with its atoms at rest, so a positive one is in the band. The valence edge is that cell's highest filled level, and a level under it means that the holes would rather be in the band. Two charges' forms may lie at different places, and what is calculated from both then includes the energy of that move. The edges are from a 2×2×2 mesh through Γ. Electrons that spread over more than a quarter of the atoms are the band's, and give no value. Atoms' charges and spins, lengths and harmonic wavenumbers are r²SCAN's, the last with all but the defect's own atoms held. A free energy adds the ideal gases, those atoms' modes and an O₂'s spin states, less the chosen O's three modes for each O of the film that those atoms include or replace, and no other change in the film's vibrations or edges. To see whether the glass itself had relaxed, each of r²SCAN's forms was undone and relaxed, which can miss a gain. A form one hop away wasn't, and may include one. It's the end of a hop that was recorded, and others may end lower. In, Ga and Zn count as bonded to O, F or N within 2.65, 2.35 and 2.5 Å, and to Cl within 0.35 more. Two anions are bonded within 2.1 Å, or 2.3 with Cl. A metal's count of O leaves out an added O₂. Its bond to O is broken or made if it passes that length by 0.15 Å on both sides. Coordinates are in Å from the middle of the defect's anions, or from the O that has most of a lone hole, as are a form's distances to the chosen site and to other forms. The film's change leaves out any atom that is added or taken out, with its bonds.", "film's_making": "The film is modelled by 8 cubic, periodic and stoichiometric cells of 168 atoms, with no surface and no hydrogen of their own. A learned potential cooled each from a melt, at 270 K/ps from 1,900 to 700 K, at no pressure. r²SCAN relaxed the cells to zero pressure, though a cube keeps a shear stress of about 1 GPa, and aged them: it put a vacancy (neutral, and +2) or a proton at each O, or a hydride beside each metal atom, relaxed, undid that and relaxed again, and kept any form that was over 0.04 eV lower with no O–O or metal–metal bond. A wider search can still find lower ones. A sputtered or ALD film isn't made so, and its structure may differ.", "known_errors": "At 30 sites of ten such defects in three compositions, r²SCAN's search was repeated with up to twice the starts and other random shakes. Of their 55 forms, 51 kept their energy within 0.05 eV. The other four differed by 0.3 to 0.5 eV (20 to 35% of r²SCAN's mean gap), two each way, so a search can miss a lower form. In cells four times as large, relaxed again in r²SCAN at the lower cutoff and with no new search, 55 formation energies moved by 0.13 eV, and 39 levels by 0.12 (root mean squares; both about 9% of that gap). Those of charged added O, of two holes and of two trapped electrons moved by up to 0.5. At the same structures, 16 r²SCAN levels differed in VASP by 0.04 eV, and 47 formation energies by 0.08 (root mean squares; 3 and 6% of that gap). From each method's conduction edge, 27 two-electron levels of added O, and of N, F or Cl in an O's place, lay on average 0.60 eV higher in r²SCAN than in the RPA with G₀W₀'s edge, and 0.42 higher in HSE06 (20 and 14% of G₀W₀'s gap). DD-PBE0's and HISS's differed from the RPA's by 2 and 4% of it (root mean squares).", "lab_check": "No energy or level of this defect in an amorphous film was compared with a measurement, so those and their trends with composition are unchecked. We found no sound measured energy of a peroxide of In, Ga or Zn. In crystals, the enthalpies of making Li₂O₂, SrO₂ and BaO₂ from their metals' oxides and O₂ were compared with measured ones, at 298 K and with r²SCAN's harmonic modes. HSE06's were too high by 0.29 eV for each added O (a root mean square; 49% of their size), which misses our bar of 0.2 eV, DD-PBE0's by 49%, HISS's by 41% and r²SCAN's by 27%. HSE06's changes between metals were off by 17% of the measured changes, within our bar of 50%. HSE06's gap of amorphous InGaZnO₄ is 21% under measured ones, and DD-PBE0's and HISS's are 8 to 9% over.", "cell": {"atoms": "In24 Ga24 Zn24 O96", "side_Å": 13.05, "film's_density_g/cm³": 5.75}, "site": "cell 2, site 110, an O that was chosen beside its cell's widest void", "cell's_gap_eV": {"r²SCAN": 1.41, "HSE06": 2.52, "DD-PBE0": 3.5, "HISS": 3.42, "HSE06, relaxed": 2.54}, "calculated_static_permittivity_in_the_correction": 12.3, "charges": [{"charge": "0", "starting_structures": "28, of which 3 shared their charge with a band, or had another spin on the molecule", "it_is": "a triplet O₂ molecule", "bonds": ["O–O at 1.208 Å"], "its_anions": [{"atom": "O", "its_metals_(and_how_many_O_each_has)": "In at 2.57 Å (5 O)", "Bader_charge_e": -0.08, "spin": 0.89}, {"atom": "O", "its_metals_(and_how_many_O_each_has)": "none", "Bader_charge_e": -0.01, "spin": 0.97}], "from_the_chosen_site_Å": 2.59, "film's_change": {"furthest_move": "O by 0.44 Å"}, "atoms_within_3.5_Å_xyz": "O 0.52 0.05 -0.31; O -0.52 -0.05 0.31; O -0.98 -1.02 -2.34; O 1.80 -0.65 2.05; In 1.73 2.31 -0.32; O -0.31 2.76 -1.24; O -1.08 -2.12 2.06; O -2.01 2.16 1.20; O 0.11 -3.18 -0.40; Zn 1.20 1.00 2.83; Zn -3.18 0.84 0.66; O 1.48 2.64 1.72", "its_own_atoms'_wavenumbers_cm⁻¹": [1555, 178, 153, 148, 112, 95], "formation_energy_eV": {"r²SCAN": 0.12, "HSE06": 0.52, "DD-PBE0": 0.52, "HISS": 0.5, "HSE06, relaxed": 0.51}, "to_add_for_a_free_energy_eV": {"against": "0.2 bar of O₂", "100 °C": 0.61, "250 °C": 0.84}}, {"charge": "−1", "starting_structures": "14, of which 1 shared their charge with a band, or had another spin on the molecule", "it_is": "a superoxide ion", "bonds": ["O–O at 1.329 Å"], "its_anions": [{"atom": "O", "its_metals_(and_how_many_O_each_has)": "In at 2.25 Å (5 O)", "Bader_charge_e": -0.37, "spin": 0.47}, {"atom": "O", "its_metals_(and_how_many_O_each_has)": "Zn at 2.19 Å (3 O), Zn at 2.42 Å (4 O)", "Bader_charge_e": -0.41, "spin": 0.46}], "from_the_chosen_site_Å": 2.64, "film's_change": {"furthest_move": "O by 0.76 Å", "move_over_0.5_Å": "1 O", "bonds_broken": "1 In–O", "bonds_made": "1 Ga–O"}, "atoms_within_3.5_Å_xyz": "O 0.34 -0.03 -0.57; O -0.34 0.03 0.57; Zn -2.49 0.23 0.18; In 1.83 1.65 -0.84; Zn 1.39 0.53 2.17; O 2.16 -1.15 1.54; O -0.23 2.34 -1.79; O -2.14 2.01 0.76; O 1.73 2.25 1.17; O -0.74 -2.68 1.57; O -0.63 -1.53 -2.91; Ga -1.44 3.04 -0.56; Zn -1.34 1.92 2.58", "its_own_atoms'_wavenumbers_cm⁻¹": [1167, 353, 266, 216, 167, 129], "highest_filled_Kohn–Sham_level,_where_it's_over_the_valence_edge_and_lies_at_the_defect,_from_the_conduction_edge_eV": {"r²SCAN": -0.85, "HSE06": -2.09, "DD-PBE0": -3.1, "HISS": -3.15, "HSE06, relaxed": -1.93}, "formation_energy_eV": {"r²SCAN": -0.42, "HSE06": -0.25, "DD-PBE0": -0.67, "HISS": -0.68, "HSE06, relaxed": -0.29}, "of_which_the_images'_correction_in_r²SCAN_eV": 0.11, "to_add_for_a_free_energy_eV": {"against": "0.2 bar of O₂", "100 °C": 0.68}}, {"charge": "−2", "starting_structures": "40", "it_is": "a peroxide ion", "bonds": ["O–O at 1.490 Å"], "its_anions": [{"atom": "O", "its_metals_(and_how_many_O_each_has)": "Zn at 2.08 Å (4 O), In at 2.21 Å (5 O)", "Bader_charge_e": -0.64}, {"atom": "O", "its_metals_(and_how_many_O_each_has)": "Zn at 2.06 Å (3 O), Zn at 2.11 Å (3 O), Ga at 2.13 Å (4 O)", "Bader_charge_e": -0.74}], "from_the_chosen_site_Å": 3.12, "film's_change": {"furthest_move": "O by 1.81 Å", "move_over_0.5_Å": "2 O", "bonds_broken": "1 In–O and 1 Zn–O", "bonds_made": "1 In–O, 1 Ga–O and 1 Zn–O"}, "atoms_within_3.5_Å_xyz": "O 0.62 -0.41 -0.10; O -0.62 0.41 0.10; Zn 1.79 -0.23 1.60; Zn -0.91 1.05 2.03; In 2.03 0.80 -1.30; Zn -2.55 -0.35 -0.31; Ga -1.18 2.07 -1.10; O 0.10 1.42 -2.36; O 2.16 1.73 0.64; O 0.70 0.61 3.03; O -2.79 1.55 -0.22; O -1.84 -0.52 2.81; O 2.56 -2.01 1.05", "its_own_atoms'_wavenumbers_cm⁻¹": [820, 464, 404, 341, 325, 269], "highest_filled_Kohn–Sham_level,_where_it's_over_the_valence_edge_and_lies_at_the_defect,_from_the_conduction_edge_eV": {"HSE06, relaxed": -1.98}, "formation_energy_eV": {"r²SCAN": -0.59, "HSE06": -0.52, "DD-PBE0": -1.34, "HISS": -1.23, "HSE06, relaxed": -0.6}, "of_which_the_images'_correction_in_r²SCAN_eV": 0.44, "to_add_for_a_free_energy_eV": {"against": "0.2 bar of O₂", "100 °C": 0.77}}], "between_the_charges'_forms_in_r²SCAN_Å": {"0 and −1": 0.8, "0 and −2": 1.8, "−1 and −2": 1.0}, "levels_from_the_conduction_edge_eV": {"(0/−2)": {"r²SCAN": -0.35, "HSE06": -0.52, "DD-PBE0": -0.93, "HISS": -0.87, "HSE06, relaxed": -0.56}, "(0/−1)": {"r²SCAN": -0.53, "HSE06": -0.77, "DD-PBE0": -1.19, "HISS": -1.18, "HSE06, relaxed": -0.8}, "(−1/−2)": {"r²SCAN": -0.18, "HSE06": -0.27, "DD-PBE0": -0.67, "HISS": -0.55, "HSE06, relaxed": -0.31}}, "correlation_energy_U,_the_second_electron's_level_less_the_first's_eV": {"r²SCAN": 0.36, "HSE06": 0.51, "DD-PBE0": 0.52, "HISS": 0.64, "HSE06, relaxed": 0.49}, "stablest_of_these_charges_at_the_conduction_edge,_before_any_hop": {"r²SCAN": "−2", "HSE06": "−2", "DD-PBE0": "−2", "HISS": "−2", "HSE06, relaxed": "−2"}, "those_methods_agree_on_it": true, "note_on_the_runs": "A run of rough relaxations has up to four, with the time of all and the steps of the longest.", "run_times": ["rough r²SCAN relaxations of a search, in our DFT code, 8 runs (168 to 170 atoms): 31 to 5,498 s each on 8 vCPUs (AMD EPYC, Intel Xeon).", "rough r²SCAN relaxations of a search, in our DFT code, 27 runs (168 to 170 atoms): 133 to 4,096 s each on 4 vCPUs (AMD EPYC, Intel Xeon).", "relaxations with a learned potential, and not DFT, 2 runs (170 atoms): 4 to 9 s each on one shared H100.", "r²SCAN relaxation and single point, in our DFT code (170 atoms): 1,075 s on 16 vCPUs (Intel Xeon).", "single points in HSE06, DD-PBE0, HISS, with the search for lower states, in our DFT code, 3 runs (170 atoms): 41 to 286 s each on one H100.", "HSE06 relaxation and single point, in our DFT code, 3 runs (170 atoms): 25 to 103 s each on one H100.", "r²SCAN force constants by finite differences, in our DFT code, 4 runs (168 to 170 atoms): 321 to 3,447 s each on 8 vCPUs (Intel Xeon).", "r²SCAN relaxation and single point, in our DFT code, 6 runs (168 to 170 atoms): 165 to 928 s each on 8 vCPUs (AMD EPYC, Intel Xeon).", "the molecule O₂ in each method, in our DFT code (2 atoms): 69 s on one H200.", "single points in HSE06, DD-PBE0, HISS, with the search for lower states, in our DFT code (168 atoms): 40 s on one H200.", "HSE06 relaxation and single point, in our DFT code (168 atoms): 22 s on one H200.", "single points in r²SCAN, HSE06, DD-PBE0, HISS, with the search for lower states, in our DFT code (168 atoms): 123 s on one H200.", "single points in HSE06, with the search for lower states, in our DFT code (168 atoms): 35 s on one H200."]}